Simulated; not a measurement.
{"property": "formation energy and charge levels of a defect in a 2D semiconductor or insulator", "host": "monolayer WSe₂ (2H)", "formula": "WSe2", "defect": "an adatom of Cs", "symbol": "Cs_ad", "series": ["Adatoms on monolayer WSe₂, with what is put in changing", "Monolayers with Cs as an adatom, with the host changing"], "method": "Plane-wave PAW DFT in our DFT code, on a free-standing monolayer that repeats only in its plane, with no symmetry and no vibrations. r²SCAN+rVV10 made 77 rough relaxations in a cell of 48 sites at one k-point, from different sites, remade bonds, random moves and net spins, and from the lowest neutral shapes among 120 relaxations in the learned potential PET-MAD and in another. r²SCAN+rVV10 relaxed the lowest few at each charge in the main cell of 108 sites at Γ, and HSE06, which has no dispersion here, relaxed the lowest few of those, and each charge's shape at the next. r²SCAN+rVV10 also tried HSE06's lowest. rev-vdW-DF2 relaxed only r²SCAN+rVV10's lowest, or failing that HSE06's. Each of these three functionals has its own lattice, which is held. Forces were brought under 0.025 eV/Å. The charges from −2 to +2 were tried. The screened hybrid is a single point on HSE06's structure. It is r²SCAN with a share of exact exchange that follows the sheet's calculated screening, from 6% at short range to 100% at long range. Spin–orbit coupling is only in the values that name it, which are single points with any moment along the normal. Each listed charge's lowest state in the main cell was tested by our DFT code's search for lower electronic states. A charged cell is corrected to a lone defect by our own form of the dielectric-slab correction (after Komsa and others, Phys. Rev. X 4, 031044), with r²SCAN+rVV10's static polarisabilities and the far atoms' potentials.", "lab_check_and_known_error": "This kind missed its lab check for levels, sites and ionisation energies, and passed it for the type of doping. The levels were measured by tunnelling in Mo and W dichalcogenides on substrates, while these sheets are free, and are themselves uncertain by 0.1 to 0.35 eV. With spin–orbit shifts added, HSE06's one-electron levels missed 21 measured depths by 0.30 eV on average (14% of the gap, against a mark of 10%), mostly by being shallower, and ordered 87% of clearly different pairs rightly. Its charge transition levels missed 12 by 0.29 eV (15%), the screened hybrid's by 0.27 (14%), and both ordered only 55% rightly. HSE06 had the measured type of doping in 24 of 26 cases, and the site, shape or spin in 10 of 14, some of them measured on thicker crystals, and two hosts' ionisation energies missed by 3% on average. Before doubtful measurements were set aside those were 25 of 29, 10 of 15 and, for three hosts, 6%. No formation energy was checked against a measurement. In r²SCAN+rVV10, and mostly in Mo and W dichalcogenides, a cell about twice as large moved formation energies and levels by 0.02 eV on average (under 1% of the mean energy or gap), though a shallow carrier's can move by 0.2. In that functional VASP repeated 49 formation energies to 0.02 eV on average (0.7% of their mean size), and 99 levels to under 0.01 eV (0.3% of the gap). In 59 cases from across this kind, a search with three times the starts found an HSE06 state that was over 0.1 eV lower (4% of a typical gap) at 10 of 195 charges, by up to 0.85 eV, though at none in a Mo or W dichalcogenide.", "definitions": "A defect counts as named while its guests stay near their sites and no other atom leaves its own by most of a bond. Other defects of the same atoms, such as swaps, weren't searched in full. Charge transition levels are thermodynamic, between the lowest shapes and spins found at each charge, and include the weakly screened energy of charging a sheet in vacuum. Of the band gaps, only the screened hybrid's and G₀W₀'s have that energy too, so a level just beyond another method's edge (a negative depth) can be inside a free sheet's gap. The screened hybrid's depths can be a few tenths of an eV too large, as its gap is mostly wider than G₀W₀'s and lacks spin–orbit coupling. A substrate or a dielectric would narrow the gap, and make donors and acceptors shallower. A carrier spreads over the cell if its mean weight on the outer half of the atoms is over 60% of that on all. A charge that is only such a carrier isn't counted, and a method that doesn't hold a charge has no value for its levels. A defect that is positive at mid-gap acts as a donor, and one that is negative as an acceptor, while a neutral one may still be a deep trap. There two charges are given where a level lies within 0.1 eV, and a neutral defect's spread carrier counts as given up. The screening length is 2π times the in-plane polarisability. One-electron levels are Kohn–Sham eigenvalues above that method's valence band, aligned by the far atoms with no charge correction. They're among the ten bands on either side of the last filled one, less those that spread over the cell. Without spin or spin–orbit coupling each holds two electrons. HSE06's solid reservoirs have r²SCAN+rVV10's cells, which are scaled to its own minimum unless they hold layers, chains or molecules. In a limit that is rich in one of the host's elements, the monolayer sets the other's, and no further compound is considered. A method in which the monolayer is unstable against its elements has no such limits. Heights count from the bent sheet, and nearest atoms are in Å from the defect's middle, with z along the normal. Moments are Hirshfeld's. A small v is a vacancy.", "notes": ["At the charge +2, r²SCAN+rVV10 didn't hold a further hole at the defect.", "At the charge -1, r²SCAN+rVV10 didn't hold a further electron at the defect.", "At the charge -2, r²SCAN+rVV10 didn't hold a further electron at the defect."], "host_values": {"lattice_constants_Å": {"HSE06": [3.287], "r²SCAN+rVV10": [3.299], "rev-vdW-DF2": [3.304]}, "bonds_in_HSE06_Å": {"W–Se": [2.52]}, "band_gap_eV": {"HSE06": 2.08, "screened hybrid": 2.58, "r²SCAN+rVV10": 1.7, "rev-vdW-DF2": 1.6, "r²SCAN+rVV10 with spin–orbit coupling": 1.41, "G₀W₀ from r²SCAN, on HSE06's structure": 2.35}, "valence_band_from_the_vacuum_eV": {"HSE06": -5.47, "screened hybrid": -5.77, "r²SCAN+rVV10": -5.34, "rev-vdW-DF2": -5.31, "r²SCAN+rVV10 with spin–orbit coupling": -5.09}, "static_screening_length_in_r²SCAN+rVV10_Å": 44.1, "formation_energy_eV_per_formula_unit": {"HSE06": -1.94, "r²SCAN+rVV10": -1.62, "rev-vdW-DF2": -1.48}}, "formation_energy_when_neutral_eV": {"caution": "Some of these results are doubtful; see the notes after them.", "from bcc Cs": {"HSE06": -0.43, "r²SCAN+rVV10": -0.82, "rev-vdW-DF2": -0.58}, "notes_on_the_results": {"caution": ["A carrier spreads over the cell, so this value depends on the cell's size. In r²SCAN+rVV10 it moves by +0.25 eV from Γ to the zone's boundary."]}}, "energy_released_as_the_free_neutral_atom_joins_the_sheet_eV": {"HSE06": 1.1, "r²SCAN+rVV10": 1.58, "rev-vdW-DF2": 1.29}, "charge_with_the_Fermi_level_at_mid_gap": {"HSE06": "+1", "screened hybrid": "+1", "r²SCAN+rVV10": "+1", "rev-vdW-DF2": "+1"}, "charges_stable_within_the_gap": {"HSE06": [1, 0], "screened hybrid": [1, 0]}, "charge_transition_levels": [{"transition": "(+1/0)", "caution": "Some of these results are doubtful; see the notes after them.", "from_the_vacuum_eV": {"HSE06": -3.81, "screened hybrid": -3.88, "r²SCAN+rVV10": -3.99, "rev-vdW-DF2": -4.06, "r²SCAN+rVV10 with spin–orbit coupling": -4.01}, "above_the_valence_band_eV": {"HSE06": 1.66, "screened hybrid": 1.89, "r²SCAN+rVV10": 1.36, "rev-vdW-DF2": 1.25, "r²SCAN+rVV10 with spin–orbit coupling": 1.08}, "below_the_conduction_band_eV": {"HSE06": 0.41, "screened hybrid": 0.69, "r²SCAN+rVV10": 0.35, "rev-vdW-DF2": 0.35, "r²SCAN+rVV10 with spin–orbit coupling": 0.33}, "notes_on_the_results": {"caution": ["A carrier spreads over the cell, so this is a shallow, band-like level whose depth is mostly set by the cell's size, above all in the screened hybrid. In r²SCAN+rVV10 it moves by +0.25 eV from Γ to the zone's boundary."]}}], "agreement_of_the_methods": "HSE06, r²SCAN+rVV10 and rev-vdW-DF2 agree on the sign of the formation energy from the elements, and span 0.39 eV, or 48% of the largest. HSE06, screened hybrid, r²SCAN+rVV10 and rev-vdW-DF2 agree on its charge at mid-gap. From the vacuum, the 4 functionals' (+1/0) levels span 0.25 eV, or 12% of HSE06's gap.", "states": [{"charge": 1, "method": "HSE06", "net_spin_μB": 0, "structure": "One Cs lies 3.16 Å beyond the sheet's outer plane of atoms, in line with a site of W along the normal, with 3 Se at 3.70 Å and 1 W at 4.82 Å.", "Bader_charges_e": ["Cs +0.92"], "one_electron_levels_in_the_gap_eV": {"HSE06": [], "r²SCAN+rVV10 with spin–orbit coupling": []}, "charge_correction_eV": 1.18, "nearest_atoms": ["Cs 0.00 0.00 4.83", "Se 1.65 -0.96 1.67", "Se 0.00 1.91 1.67", "Se -1.66 -0.96 1.67", "W 0.00 0.00 0.02"]}, {"charge": 0, "method": "HSE06", "net_spin_μB": 1, "structure": "One Cs lies 2.96 Å beyond the sheet's outer plane of atoms, in line with a site of W along the normal, with 3 Se at 3.54 Å and 1 W at 4.62 Å.", "largest_moments_μB": ["W 0.16", "W 0.08", "W 0.08", "W 0.08", "W 0.08", "W 0.08", "W 0.08"], "Bader_charges_e": ["Cs +0.90"], "electrons_spread_over_the_cell": 1, "one_electron_levels_in_the_gap_eV": {"HSE06": [], "r²SCAN+rVV10 with spin–orbit coupling": []}, "nearest_atoms": ["Cs 0.00 0.00 4.63", "Se -1.66 -0.96 1.65", "Se 0.00 1.92 1.65", "Se 1.66 -0.96 1.65", "W 0.00 0.00 0.01"], "next_states_found": [{"higher_by_eV": {"HSE06": 0.03}, "net_spin_μB": 1, "structure": "One Cs lies 2.99 Å beyond the sheet's outer plane of atoms, in a hollow, with 3 Se at 3.56 Å."}]}], "lowest_neutral_shapes_of_the_search": [{"method": "r²SCAN+rVV10, roughly, in the small cell", "above_the_lowest_eV": 0.0, "net_spin_μB": 1, "structure": "One Cs lies 2.87 Å beyond the sheet's outer plane of atoms, in line with a site of W along the normal, with 3 Se at 3.44 and 3.50 (×2) Å and 1 W at 4.53 Å."}, {"method": "r²SCAN+rVV10, roughly, in the small cell", "above_the_lowest_eV": 0.03, "net_spin_μB": 1, "structure": "One Cs lies 2.89 Å beyond the sheet's outer plane of atoms, in a hollow, with 3 Se at 3.45, 3.49 and 3.52 Å."}], "run_times": ["r²SCAN+rVV10 single point in our DFT code (48 atoms): 18 s on 4 vCPUs (AMD EPYC).", "r²SCAN+rVV10 rough relaxations of the search, up to eight in turn, in our DFT code, 17 runs (49 atoms): 33 to 19,356 s each on 4 vCPUs (AMD EPYC, AMD EPYC 9755, Intel Xeon).", "relaxations with a learned potential, and not DFT (49 atoms): 7 s on one shared H100.", "relaxations with the learned potential PET-MAD, and not DFT (49 atoms): 61 s on 16 vCPUs (Intel Xeon).", "r²SCAN+rVV10 single point in our DFT code, 4 runs (108 to 109 atoms): 36 to 239 s each on 16 vCPUs (AMD EPYC, Intel Xeon).", "r²SCAN+rVV10 relaxation in our DFT code, 9 runs (109 atoms): 117 to 1,889 s each on 16 vCPUs (AMD EPYC, Intel Xeon).", "HSE06 single point in our DFT code (108 atoms): 14 s on one H200.", "HSE06 relaxation in our DFT code, 3 runs (109 atoms): 139 to 1,570 s each on 16 vCPUs (AMD EPYC, Intel Xeon).", "HSE06 relaxation in our DFT code, 2 runs (109 atoms): 15 to 26 s each on one H100.", "HSE06 search for a lower electronic state in our DFT code, 2 runs (109 atoms): 48 to 72 s each on one H100.", "r²SCAN+rVV10 search for a lower electronic state in our DFT code, 2 runs (109 atoms): 751 to 875 s each on 16 vCPUs (Intel Xeon).", "screened hybrid single point in our DFT code (108 atoms): 24 s on one H100.", "screened hybrid single point with a search for a lower electronic state in our DFT code, 2 runs (109 atoms): 46 to 166 s each on one H100.", "rev-vdW-DF2 single point in our DFT code (108 atoms): 27 s on 16 vCPUs (AMD EPYC).", "rev-vdW-DF2 relaxation with a search for a lower electronic state in our DFT code, 2 runs (109 atoms): 44 to 319 s each on 16 vCPUs (AMD EPYC, Intel Xeon 6975P-C).", "r²SCAN+rVV10 spin–orbit single point in our DFT code (108 atoms): 14 s on one H100.", "r²SCAN+rVV10 spin–orbit single point with a search for a lower electronic state in our DFT code, 2 runs (109 atoms): 22 to 65 s each on one H100."]}